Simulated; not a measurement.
{"title": "The binding of Ni–S pairs in Cu", "host": {"structure": "face-centred cubic", "space_group": "Fm-3m (225)", "sites_in_the_supercell": 108, "its_shortest_side_Å": 10.7}, "method": "Plane-wave PAW DFT in VASP 6.6.1, at 0 K and with no zero-point energy, in one periodic supercell of the ideal crystal. The learned potential PET-MAD proposed starts, and r²SCAN relaxed them. PBEsol and RPBE are single points on those structures, scaled to each one's own volume, and might themselves prefer others. All three share r²SCAN's corrections for a denser k-mesh and for elastic images. Relaxations were at a fixed lattice, at 420 eV on a 2×2×2 shifted mesh. The pairs' began shaken, and any symmetry that they nearly ended with was then made exact. The guests' values are from final single points at 500 eV, on a 4×4×4 shifted mesh, with Gaussian smearing of 0.2 eV extrapolated to none. The denser mesh is 6×6×6 shifted, with r²SCAN's density held, so VASP warns of its stress and forces, which aren't used. The potential relaxed 16 placings of the pair, and r²SCAN 3 of those: the nearest few, and the potential's lowest. So a lower form, or a bound one further apart, can have been missed. Sites are compared without the correction for images, with a replaced atom going to the bulk. Alone, Ni was relaxed with spin. No lone moment over 0.15 μB lasted, so the pairs were first relaxed without spin, and their final points started with moments of one sign. A run with spin began with a few cycles of PBEsol+U, which aren't meant to converge, so that its moments started full. No value has a U.", "definitions": "A binding energy is the total energy of the two lone guests' cells, less that of the pair's cell and the perfect one, so it's positive where they attract. It's corrected for each cell's elastic energy with its periodic images, by point dipoles in an anisotropic continuum, from r²SCAN's stresses and stiffness in all three methods. Each guest is on the site that r²SCAN found lowest for it alone, of those listed as tried, and may shift in a pair. Only the lowest place of each sort is given, and another, such as a second kind of void, can lie within 0.03 eV. The host lacks only the atoms that the guests replace. No further vacancy, antisite or third guest takes part, and nothing precipitates, though any of those may lie far lower. Spins are collinear, with no spin–orbit coupling. A relaxation volume is that by which the free crystal would swell, and a moment is that in the atom's own sphere. A guest's neighbours are the host's atoms up to 0.35 Å beyond its nearest. A lone guest's offset of under 0.1 Å from its site may only be left from a shaken start.", "lab_check": "Pairs of two substitutional guests narrowly missed one of our marks against measurements. For five first-neighbour pairs of In in Cu and Ag, measured by perturbed angular correlation (tabulated by Baumvol et al., Phys. Rev. B 22, 5115), r²SCAN's mean error is 0.032 eV, or 29% of their mean binding, where the mark was 30%. But its mean error in their differences is 78% of the mean difference, where the mark was 70%. The sign is right in those five, and in five of six others of In in Ag (measured by Sternik and Królas). The sixth, In–Mn, attracts in the lab, while r²SCAN finds next to no binding. No other host, and no non-metal guest, was checked.", "known_errors": "The cell's size is probably the largest error. Going from 108 to 256 atoms moved r²SCAN's binding energy of the closest pair by 0.004 eV (2%) for Al–Al in Cu and 0.005 (10%) for Cu–Cu in Al, but by 0.08 (48%) for Ti–O in Al, whose greatest fell by 0.06 (60%). So one of under about 0.1 eV may be the cell's, even where the methods agree. Relaxing at the coarser settings can leave 0.02 eV, which is 20% of a weak binding of 0.1 eV. In five cases, denser meshes moved r²SCAN's by up to 0.024 eV (at most 14% of a case's largest), and the other two methods', with the shared correction, by up to 0.04 (at most 42%). In two, a higher cutoff with harder datasets moved them by up to 0.008 eV (5%). Those tests moved a lone guest's relaxation volume by up to 1.3 Å³ (20%). A harder search with the same potential, from another seed, found no lower pair in 6 of 6 cases. All these tests were in Al or Cu, but for one of the self-consistent mesh in Mo. Halving the smearing moves a binding energy by 0.005 eV on average (5% of a weak one), and by up to 0.025. No second code has repeated these values.", "host's_volume_per_atom_Å³": {"r²SCAN": 11.39, "PBEsol": 11.31, "RPBE": 12.41}, "lone_guests_in_r²SCAN": {"Ni": {"site": "in place of Cu", "neighbours_Å": "12 Cu at 2.52", "off_its_site_Å": 0.0, "Bader_charge": -0.06, "moment_μB": 0.0, "relaxation_volume_Å³": -1.1, "principal_elastic_dipoles_eV": [-1.1, -1.1, -1.1]}, "S": {"site": "in place of Cu", "other_sites_tried_eV_above_it": {"between the sites": 2.01}, "neighbours_Å": "2 Cu at 2.53, 1 Cu at 2.54, 2 Cu at 2.55, 2 Cu at 2.56, 2 Cu at 2.58, 1 Cu at 2.59, 2 Cu at 2.60", "off_its_site_Å": 0.05, "Bader_charge": -0.75, "relaxation_volume_Å³": 4.1, "principal_elastic_dipoles_eV": [4.2, 4.2, 4.2]}}, "pairs": [{"distance_Å": 2.21, "binding_energy_eV": {"r²SCAN": 0.124, "PBEsol": 0.121, "RPBE": 0.118}, "of_which_the_corrections_eV": {"for_images": -0.001, "to_the_densest_mesh": -0.019}, "r²SCAN": {"their_sites'_distance_Å": 2.53, "shared_neighbours": 4, "change_in_relaxation_volume_Å³": 0.2, "host's_largest_move_Å": 0.06, "Ni": {"neighbours_Å": "5 Cu at 2.52, 2 Cu at 2.54, 4 Cu at 2.56", "off_its_site_Å": 0.0, "Bader_charge": 0.02, "moment_μB": 0.0}, "S": {"neighbours_Å": "4 Cu at 2.44, 2 Cu at 2.56, 4 Cu at 2.73", "off_its_site_Å": 0.32, "Bader_charge": -0.72, "moment_μB": 0.0}}}, {"distance_Å": 3.66, "binding_energy_eV": {"r²SCAN": -0.025, "PBEsol": -0.023, "RPBE": -0.03}, "of_which_the_corrections_eV": {"for_images": -0.002, "to_the_densest_mesh": -0.02}, "r²SCAN": {"their_sites'_distance_Å": 3.57, "shared_neighbours": 4, "change_in_relaxation_volume_Å³": -0.2, "host's_largest_move_Å": 0.04, "Ni": {"neighbours_Å": "4 Cu at 2.50, 4 Cu at 2.52, 4 Cu at 2.54", "off_its_site_Å": 0.04, "Bader_charge": -0.08, "moment_μB": 0.0}, "S": {"neighbours_Å": "4 Cu at 2.54, 4 Cu at 2.56, 4 Cu at 2.59", "off_its_site_Å": 0.04, "Bader_charge": -0.75, "moment_μB": 0.0}}}, {"distance_Å": 4.4, "binding_energy_eV": {"r²SCAN": 0.009, "PBEsol": 0.012, "RPBE": 0.006}, "of_which_the_corrections_eV": {"for_images": -0.002, "to_the_densest_mesh": -0.016}, "r²SCAN": {"their_sites'_distance_Å": 4.37, "shared_neighbours": 2, "change_in_relaxation_volume_Å³": -0.2, "host's_largest_move_Å": 0.04, "Ni": {"neighbours_Å": "2 Cu at 2.50, 4 Cu at 2.51, 6 Cu at 2.52", "off_its_site_Å": 0.01, "Bader_charge": -0.06, "moment_μB": 0.0}, "S": {"neighbours_Å": "4 Cu at 2.55, 4 Cu at 2.56, 4 Cu at 2.58", "off_its_site_Å": 0.02, "Bader_charge": -0.75, "moment_μB": 0.0}}}], "greatest_binding_energy_of_these_eV": {"r²SCAN": 0.124, "PBEsol": 0.121, "RPBE": 0.118}, "the_methods'_agreement": {"the_closest_form": "attracts in r²SCAN, PBEsol and RPBE", "each_method's_lowest_form": "attracts in r²SCAN, PBEsol and RPBE", "methods_that_prefer_another_form_than_r²SCAN's_by_over_0.02_eV": "none"}, "pairing_constant": {"about": "The number of pairs over the product of the lone guests' numbers, all three counted per host atom, in a dilute solution at equilibrium. It's summed over the listed forms that bind, each by its number of orientations, and has no vibrational or magnetic entropy, so it's good only to an order of magnitude at best. It's less sure where a lone guest rattles on its site, as F does in Cu, whose 24 orientations could as well count as one. The guests may not move fast enough to reach it.", "log10_at_100_°C": {"r²SCAN": 2.8, "PBEsol": 2.7, "RPBE": 2.7}, "log10_at_400_°C": {"r²SCAN": 2.1, "PBEsol": 2.1, "RPBE": 2.1}}, "atoms_near_r²SCAN's_lowest_pair_Å": "Ni 0.00 0.00 0.00; S 1.56 -1.56 0.00; Cu 1.79 0.03 1.83; Cu 1.79 0.03 -1.83; Cu -0.03 -1.79 1.83; Cu -0.03 -1.79 -1.83; Cu -1.78 1.78 0.00; Cu -1.78 0.01 1.79; Cu -0.01 1.78 1.79; Cu -1.78 0.01 -1.79; Cu -0.01 1.78 -1.79; Cu 1.78 1.80 0.00; Cu -1.80 -1.78 0.00; Cu 3.59 0.00 0.00; Cu 0.00 -3.59 0.00; Cu 1.80 -3.60 1.81; Cu 1.80 -3.60 -1.81; Cu 3.60 -1.80 1.81; Cu 3.60 -1.80 -1.81; Cu 3.61 -3.61 0.00", "run_times": ["a reference's energy against its size, by r²SCAN in VASP (1 atoms): 138 s on 32 vCPUs (AMD EPYC).", "a reference's energy against its size, by PBEsol in VASP (1 atoms): 50 s on 32 vCPUs (AMD EPYC).", "a reference's energy against its size, by RPBE in VASP (1 atoms): 55 s on 32 vCPUs (AMD EPYC).", "a relaxation by r²SCAN at the quick settings, in VASP, 10 runs (108 to 109 atoms): 539 to 5,120 s each on 32 vCPUs (AMD EPYC, Intel Xeon).", "the strained host, for its stiffness, by r²SCAN in VASP, 6 runs (1 atoms): 391 to 592 s each on 32 vCPUs (AMD EPYC).", "tests of the perfect cell for a distortion and a moment, by r²SCAN in VASP (108 atoms): 4,659 s on 32 vCPUs (AMD EPYC).", "a single point by r²SCAN at the final settings, and on a denser mesh with its density held, in VASP, 9 runs (108 to 109 atoms): 1,331 to 27,389 s each on 32 vCPUs (AMD EPYC, Intel Xeon).", "a search with the learned potential PET-MAD, 5 runs: 45 to 152 s each on 8 vCPUs (AMD EPYC, Intel Xeon).", "a single point by PBEsol at the final settings, in VASP, 6 runs (108 atoms): 366 to 3,131 s each on 32 vCPUs (AMD EPYC, Intel Xeon).", "a single point by RPBE at the final settings, in VASP, 6 runs (108 atoms): 449 to 4,142 s each on 32 vCPUs (AMD EPYC)."]}